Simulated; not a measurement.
{"formula": "MgVRh2", "space_group": "Fm-3m", "property": "altermagnetism and spin splitting", "method": {"name": "r²SCAN", "program": "dft", "known_error": "Its classing of a given order agreed with a second analysis for all 137 antiferromagnets in our tests, so it is as sure as the calculated order and structure."}, "notes": ["The remaining notes are on the crystal's structure and ground state.", "r²SCAN can give a metal moments that are too large, or that the real one lacks, and can choose the wrong order."], "caution": "The crystal's structure or ground state is in some doubt; see the notes after the results.", "structure": {"cell": {"a": 6.082}, "sites": [["Mg", "4a", 0, 0, 0], ["V", "4b", 0.5, 0.5, 0.5], ["Rh", "8c", 0.25, 0.25, 0.25]], "relaxed_in": "r²SCAN", "starting_structure": "a calculated one from the Materials Project"}, "values": {"is_altermagnet": false, "largest_spin_moment_within_a_sphere_μB": 1.16}, "ground_state": {"method": "r²SCAN", "program": "dft", "energy_above_hull_meV_per_atom": 63, "magnetic_order": "antiferromagnetic"}, "notes_on_the_results": {"notes": ["In the calculated order, spins are opposed in 2/3 of the V–V pairs at 4.30 Å and in 1/3 at 6.08 Å. The real crystal's pattern can be another.", "It isn't an altermagnet, since a translation takes one spin's atoms to the other's, which makes the two spins' bands the same at every k-point. None of the orders that were searched is one.", "The remaining notes are on the crystal's structure and ground state.", "Another structure of this formula, one from Alexandria in space group P4/mmm, lies 44 meV per atom below the crystal.", "A non-collinear magnetic order, of which none was calculated, is likely to be lower.", "In its magnetic order, a distortion strains the crystal by up to 1.5%, which is averaged out in the structure that is given."]}}